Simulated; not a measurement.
{"formula": "UTi2O6", "space_group": "C2/m", "property": "electric field gradients and quadrupole couplings", "method": {"name": "r²SCAN+U (U = 1 eV on uranium and 1.4 eV on Ti)", "program": "dft", "known_error": "In our tests on 74 crystals, none a known magnet or with a U, 83 quadrupole couplings lay typically 10% from the measured ones, but small ones can be far off, and in four salts with nearly degenerate d orbitals Fe's Mössbauer splittings were mostly 1.6 to 3 times too large."}, "notes": ["The gradients are for atoms at rest. Vzz is the tensor's principal value of largest size. A coupling is the size of eQVzz/h, for the isotope's tabulated quadrupole moment Q (Stone, IAEA, INDC(NDS)-0833, 2021). A site's number counts its element's sites in the structure's order.", "Spin–orbit coupling is left out, which can move the gradients at and beside U. In our tests it moved some heavy elements' by next to nothing, and Bi's in Bi₂Se₃ by over half.", "The gradients are those of the magnetic state, whose order, uneven filling of the orbitals or slight distortion can give a site a gradient or an asymmetry that the structure's symmetry forbids. Where it makes a site's atoms differ, the largest is given. An NQR line leaves out the hyperfine field of that order, which would split it.", "The remaining notes are on the crystal's structure and ground state.", "The ground state's moments on uranium are the spins alone, without the orbital moments that spin–orbit coupling brings. The real moments on uranium, and their order, may be quite different, or they may vanish.", "In our tests on UO₂, CeO₂ and CeF₃, the gap in r²SCAN+U was about 1 to 3 eV too narrow (against the measured gaps in Chen and Kaltsoyannis, J. Phys. Chem. C 126, 11426, 2022; Lukens et al., Chemical Science, 2023; and Itoh et al., Journal of Luminescence, 2009).", "With spin–orbit coupling a gap in r²SCAN+U is usually too narrow, so it needn't be nearer the real one than the gap without.", "r²SCAN+U can choose the wrong magnetic order, or give one to a crystal that really has none."], "caution": "Some of these results are doubtful; see the notes after them.", "values": {"sites": {"U": {"Vzz_1e21_V_per_m2": null}, "Ti": {"Vzz_1e21_V_per_m2": -1.14, "asymmetry": 0.57, "Vzz_axis": "at 19° to its shortest bond (to O)", "isotope": "49Ti", "quadrupole_coupling_size_MHz": 6.81, "highest_NQR_line_MHz": 1.41}, "O1": {"Vzz_1e21_V_per_m2": 0.85, "asymmetry": 0.16, "isotope": "17O", "quadrupole_coupling_size_MHz": 0.523, "highest_NQR_line_MHz": 0.156}, "O2": {"Vzz_1e21_V_per_m2": 2.12, "asymmetry": 0.58, "isotope": "17O", "quadrupole_coupling_size_MHz": 1.31, "highest_NQR_line_MHz": 0.372}, "O3": {"Vzz_1e21_V_per_m2": 0.79, "asymmetry": 0.96, "isotope": "17O", "quadrupole_coupling_size_MHz": 0.486, "highest_NQR_line_MHz": 0.13}}}, "structure": {"cell": {"a": 9.867, "b": 3.792, "c": 6.914, "beta": 118.93}, "sites": [["U", "2a", 0, 0, 0], ["Ti", "4i", 0.1778, 0, 0.6102], ["O", "4i", 0.0235, 0, 0.6929], ["O", "4i", 0.2796, 0, 0.4052], ["O", "4i", 0.348, 0, 0.8947]], "relaxed_in": "r²SCAN+U (U = 1 eV on uranium and 1.4 eV on Ti)", "starting_structure": "a measured one from the Crystallography Open Database"}, "ground_state": {"method": "r²SCAN+U", "program": "dft", "energy_above_hull_meV_per_atom": 0, "magnetic_order": "ferromagnetic", "kind_of_order_is_decided_in_this_method": false}, "notes_on_the_results": {"notes": ["In 10²¹ V/m², Vzz comes out as +36.5 (asymmetry 0.71) at U. That isn't given as a value, since the f shell may be partly filled, and this calculation can't be relied on for which of its orbitals are filled.", "Where the asymmetry is near 1, Vzz's sign and axis say little.", "The remaining notes are on the crystal's structure and ground state.", "The magnetic order is undecided, since the lowest states are too close to rank with confidence.", "The gap depends on the order: in r²SCAN+U and on the same k-points, another state, with opposed spins and no net moment, has a gap that is 0.06 eV wider.", "The electrons with a U may settle in several states, and this is the lowest that a search found in this cell."]}, "run_times": {"this_property": ["r²SCAN+U single point with electric field gradients (9 atoms, 400 k-points, spin-polarised): 24 s on 16 vCPUs (AMD EPYC)."]}}